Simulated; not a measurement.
{"molecule": "GeMe2(CF3)", "what": "The cross section and rate for the ionisation of dimethyl(trifluoromethyl)germanium by electrons, with its polarisability, in the gas", "formula": "C3H6F3Ge", "ligands": {"Me": "methyl", "CF3": "trifluoromethyl"}, "about": "Each species is calculated as one molecule in vacuum, in its lowest form found. Molecules are chosen to fill series, and some have never been made.", "series": ["The ions of MMe2(CF3), in the gas", "The ions of GeMe2X, in the gas", "The ions of GeMeₙ(CF3), in the gas"], "method": {"structure": "The lowest form found of the neutral, a doublet, from starts that the learned potential OrbMol-v2 proposed. It was relaxed in ωB97X-D3(BJ), in PySCF.", "cross_section": "The binary-encounter-Bethe (BEB) model of Kim and Rudd (Phys. Rev. A 50, 3954), a formula with no fitted constant, on the binding and kinetic energies of Hartree–Fock orbitals from PySCF 2.15.1. Those are in def2-TZVP. The level with the largest share (96%) of the orbital that ωB97X-D3(BJ)'s ion lacks is moved to ωB97M-V's vertical ionisation energy, as is any that lies above that, and the others keep Hartree–Fock's energies, which are often too deep. The rates depend strongly on those levels, so they're rougher than the peak. It's the total over all the ions that a collision gives, but leaves out excitation followed by autoionisation. Orbitals of like energies are listed together. Atoms beyond Ne have that basis uncontracted, and SBKJC core potentials, after Huo and Kim (Chem. Phys. Lett. 319, 576). Ionisation from those cores is left out.", "on_G₀W₀'s_levels": "The same sum, on ωB97X-D3(BJ)'s orbitals in that basis, with their binding energies from PySCF's G₀W₀ (density-fitted, by analytic continuation), and with no level moved. Each estimates a band of the photoelectron spectrum, without spin–orbit coupling, though beyond about 20 eV a real band often breaks up into satellites. Levels that DFT puts deeper than 40 eV only keep DFT's energies, and are marked so. A level's make-up is Löwdin's, in the free atoms' orbitals. Each spin has levels of its own, which only roughly stand for the ion's multiplets.", "dipole_and_polarisability": "ωB97M-V without its VV10 term, in PySCF, with all electrons in x2c-TZVPPall and diffuse functions. The polarisability is the electronic part alone, from the dipole in small static fields."}, "checks_against_measurements": ["On 13 measured peak cross sections of main-group molecules (etchants, CO2 and halides of Si, Ga, Ge and Sn), BEB on Hartree–Fock's levels is off by a mean of 1.54 Å² (20.6%), and it misses the limits that were set beforehand (20% in values, 50% in their differences, and 85% of those with the right sign). Its mean signed error is -9.8%, and its largest is 3.71 Å². Its differences between related molecules are 38% off, and 10 of the 11 that are clearly not zero have the right sign. On those 13, BEB on G₀W₀'s levels is off by 22.7%, and misses the limits too. On 7 more (alcohols, oxides of nitrogen and C2H2), which are too few to judge, the two are off by 12.5% and 20.6%, or 16.1% and 19.5% with a rough value for SiMe4.", "The rates, and the cross sections away from the peak, aren't checked.", "On 240 measured photoelectron bands up to 20 eV, of 50 small closed-shell molecules with no metal (matched in order), G₀W₀ is off by a mean of 0.24 eV (1.6%) and at most 1.0 eV, which passes the limit of 3% that was set beforehand. On 58 measured first bands of closed shells, many with heavy atoms, G₀W₀ is off by a mean of 0.15 eV (1.3%) and at most 0.5 eV, which passes the limit of 3% that was set beforehand. Radicals' aren't checked.", "On 16 measured polarisabilities (of hydrides, halides, three metallocenes and OsO4), ωB97M-V is off by a mean of 0.31 Å³ (3.6%), which passes the limit of 6% that was set beforehand, as do its trends. It had no case like this one, so this counts as unchecked."], "vertical_ionisation_energy_eV": {"ωB97M-V": 8.27, "PBE0-D3(BJ)": 8.28, "r²SCAN-D4": 8.3, "B2GP-PLYP-D3(BJ)": 8.29, "CCSD(T)": 8.35}, "Hartree–Fock_orbitals_[binding_eV,kinetic_eV,electrons]": [[9.2, 20.0, 1, "moved to the ionisation energy"], [11.8, 26.3, 1], [12.1, 47.5, 1], [12.3, 26.8, 1], [12.5, 48.9, 1], [15.4, 26.3, 4], [15.8, 25.8, 4], [17.0, 36.3, 1], [17.2, 94.0, 2], [17.6, 90.1, 4], [18.0, 36.8, 1], [18.8, 84.5, 4], [21.6, 75.2, 4], [21.8, 57.1, 2], [25.6, 33.2, 2], [25.7, 70.2, 2], [26.6, 35.7, 2], [43.8, 105.5, 4], [46.3, 92.0, 2], [305.7, 435.9, 4], [312.2, 436.5, 2], [716.2, 1013.4, 6]], "BEB_cross_section_Å²": {"10 eV": 0.241, "12 eV": 0.511, "15 eV": 1.26, "20 eV": 3.41, "30 eV": 7.48, "50 eV": 11.4, "70 eV": 12.5, "100 eV": 12.7, "200 eV": 10.6, "500 eV": 6.55, "1000 eV": 4.06}, "its_peak": {"eV": 86, "Å²": 12.7}, "BEB_rate_coefficient_for_Maxwellian_electrons_m³_per_s": {"kT = 2 eV": {"value": 3.1e-16, "with_the_methods'_highest_and_lowest_ionisation_energies": [3e-16, 3.1e-16]}, "kT = 3 eV": {"value": 2.1e-15, "with_the_methods'_highest_and_lowest_ionisation_energies": [2.1e-15, 2.1e-15]}, "kT = 5 eV": {"value": 1.3e-14, "with_the_methods'_highest_and_lowest_ionisation_energies": [1.3e-14, 1.3e-14]}, "kT = 10 eV": {"value": 7.5e-14, "with_the_methods'_highest_and_lowest_ionisation_energies": [7.4e-14, 7.5e-14]}}, "on_G₀W₀'s_levels": {"G₀W₀_levels_[binding_eV,kinetic_eV,electrons,make-up]": [[8.6, 21.9, 1, "63% Ge 4p"], [11.2, 54.2, 1, "35% C 2p, 31% F 2p"], [11.3, 27.7, 1, "67% C 2p, 21% Ge 4p"], [11.5, 54.6, 1, "35% C 2p, 32% F 2p"], [11.6, 28.1, 1, "67% C 2p, 20% Ge 4p"], [14.6, 37.6, 2, "50% C 2p, 32% H 1s"], [14.6, 73.6, 1, "67% F 2p, 20% C 2p"], [14.7, 30.4, 2, "55% C 2p, 34% H 1s"], [14.7, 49.7, 2, "38% C 2p, 34% F 2p"], [14.7, 89.4, 1, "90% F 2p"], [14.9, 28.6, 1, "56% C 2p, 33% H 1s"], [15.0, 61.1, 1, "52% F 2p, 28% C 2p"], [15.3, 56.7, 1, "48% F 2p, 29% C 2p"], [15.3, 67.4, 1, "64% F 2p, 20% C 2p"], [15.4, 80.8, 2, "83% F 2p"], [15.8, 55.3, 1, "54% F 2p, 23% C 2p"], [16.2, 67.1, 1, "72% F 2p"], [16.3, 39.8, 1, "32% F 2p, 31% C 2p"], [16.4, 84.3, 3, "98% F 2p"], [19.3, 47.8, 2, "42% F 2p, 34% C 2p"], [19.5, 77.0, 4, "75% F 2p"], [22.6, 34.0, 2, "52% C 2s, 38% H 1s"], [22.8, 77.0, 2, "50% F 2p, 24% C 2s"], [23.4, 32.0, 2, "46% C 2s, 29% H 1s"], [37.6, 106.0, 4, "83% F 2s"], [40.0, 90.3, 2, "70% F 2s"], [279.8, 435.5, 4, "99% C 1s", "DFT's"], [285.7, 436.0, 2, "100% C 1s", "DFT's"], [674.4, 1012.8, 6, "100% F 1s", "DFT's"]], "BEB_cross_section_Å²": {"10 eV": 0.176, "12 eV": 0.515, "15 eV": 1.39, "20 eV": 4.12, "30 eV": 8.74, "50 eV": 12.9, "70 eV": 14.2, "100 eV": 14.3, "200 eV": 11.9, "500 eV": 7.34, "1000 eV": 4.54}, "its_peak": {"eV": 86, "Å²": 14.4}, "BEB_rate_coefficient_for_Maxwellian_electrons_m³_per_s": {"kT = 2 eV": 3e-16, "kT = 3 eV": 2.3e-15, "kT = 5 eV": 1.6e-14, "kT = 10 eV": 8.7e-14}, "agreement": "Its first level, at 8.55 eV, is 3% above ωB97M-V's vertical ionisation energy. Its peak is 13% above that on Hartree–Fock's levels, and its rate at kT = 3 eV is 9% above theirs."}, "in_ωB97M-V": {"dipole_moment_D": 3.06, "mean_polarisability_Å³": 11.1}, "atoms_in_ωB97X-D3(BJ)_Å": "Ge 0.000 0.000 0.000; C 0.100 -0.585 -1.860; H -0.855 -1.024 -2.181; H 0.323 0.289 -2.495; H 0.898 -1.329 -1.992; C -1.295 1.435 0.279; H -1.043 2.274 -0.390; H -1.265 1.790 1.318; H -2.312 1.088 0.048; F 2.079 1.855 -0.420; C 1.807 0.807 0.409; F 1.897 1.287 1.673; F 2.822 -0.078 0.251", "run_times": ["ωB97X-D3(BJ) relaxations of a neutral species, with its vibrations, and its single points in four functionals and with spin–orbit coupling, and its ions at that structure, its Hartree–Fock orbitals and its dipole in small fields, in PySCF (13 atoms): 702 s on 8 vCPUs (AMD EPYC).", "ωB97X-D3(BJ) single points of a neutral and its cation, with the neutral's Hartree–Fock orbitals and G0W0 levels, in PySCF (13 atoms): 159 s on 4 vCPUs (Intel Xeon)."]}